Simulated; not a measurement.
{"formula": "C8H5FeNO2S", "space_group": "P-1", "property": "relaxed structure and formation energy", "method": {"name": "r²SCAN+rVV10", "program": "dft", "known_error": "On molecular and organic crystals with hydrogen in our tests, none with a Hubbard U, it put 14 formation energies 0.1 eV per atom below their measured enthalpies, and made volumes 5% too small, on average. Its competing phases and elements may have used any of our builds. Put on one zero, their energies agreed within 0.13 meV per atom in nine of ten, but about one magnetic run in fifty ended in another state."}, "notes": ["The hull is built from a list of measured and predicted phases of these elements, in the same method. Most of those were relaxed by a learned potential and then loosely by DFT, which in a few left the potential's cell as it was.", "In our tests the cohesive energies of 22 transition metals missed by 0.4 eV per atom on average, and a compound carries its elements' errors in proportion.", "The formation energy leaves out zero-point energy, which matters with so much hydrogen.", "The cohesive energy is relative to free atoms, and not to free molecules.", "An organic compound can lie far above the hull and still keep, since its bonds change only over high barriers.", "The groups are judged by their atoms' distances, and leave out bonds to metals.", "A label such as H1 counts that element's sites, in the structure's order.", "Our list of phases has no other structure of this formula, so none was compared.", "In a crystal of molecules, the gap in r²SCAN+rVV10 was typically 35 to 45% narrower than by G₀W₀ in our tests."], "values": {"formation_energy_eV_per_atom": -0.131, "energy_above_hull_meV_per_atom": 341, "cohesive_energy_eV_per_atom": 5.23, "band_gap_eV": 2.63, "gap_is_direct": false, "least_direct_gap_eV": 2.64, "density_g_per_cm3": 1.82, "volume_Å3_per_atom": 11.93, "magnetic_order": "none", "covalent_groups_of_non_metals_per_formula_unit": {"CNS": 1, "C5H5": 1, "CO": 2}, "dimensions_of_bonding": 0, "is_polar": false, "nearest_neighbours_Å": {"H–C": 1.08, "C–O": 1.15, "N–C": 1.17, "C–S": 1.66, "Fe–C": 1.75}, "neighbours": {"N": "1 C at 1.17 Å", "H1, H2, H3, H4 and H5": "1 C at 1.08 Å", "Fe": "7 C (2 at 1.75 and 5 at 2.08 to 2.12 Å, the nearest two 94° apart) and 1 S at 2.29 Å", "C1": "1 N at 1.17 Å and 1 S at 1.66 Å (N–C–S 179°)", "C2 and C3": "1 O at 1.15 Å and 1 Fe at 1.75 Å (O–C–Fe 178 to 179°)", "C4, C5, C6, C7 and C8": "1 H at 1.08 Å, 2 C at 1.41 to 1.43 Å (C–C–C 107 to 109°) and 1 Fe at 2.08 to 2.12 Å", "O1 and O2": "1 C at 1.15 Å", "S": "1 C at 1.66 Å and 1 Fe at 2.29 Å (C–S–Fe 101°)"}, "lowest_mixture_of_other_formulas": [{"formula": "C", "share_of_atoms": 0.431}, {"formula": "(NH4)2CO3·H2O", "space_group": "Pnma", "share_of_atoms": 0.236, "formation_energy_eV_per_atom": -0.855, "structure_is_from": "OQMD"}, {"formula": "NH4FeS2", "space_group": "C2/m", "share_of_atoms": 0.222, "formation_energy_eV_per_atom": -0.474, "structure_is_from": "our own calculations"}, {"formula": "Fe2O3", "space_group": "R-3c", "share_of_atoms": 0.069, "formation_energy_eV_per_atom": -1.735, "structure_is_from": "the Materials Project"}, {"formula": "H2O", "space_group": "R-3", "share_of_atoms": 0.042, "formation_energy_eV_per_atom": -1.067, "structure_is_from": "the Materials Project"}], "energy_above_that_mixture_meV_per_atom": 341}, "measured": ["Measured at 100 K: a = 6.798 Å, b = 7.024 Å, c = 10.813 Å, α = 93.17°, β = 95.04° and γ = 118.51° (Poh et al., RSC Adv., 2016; COD 7224191). The relaxed volume is 4.4% smaller. In the measured cell, the relaxed fractional coordinates put every atom within 0.15 Å of its measured place.", "Measured: volume 12.48 Å³/atom (100 K, diffraction)."], "structure": {"cell": {"a": 6.651, "b": 6.893, "c": 10.668, "alpha": 93.05, "beta": 94.92, "gamma": 117.6}, "sites": [["N", "2i", 0.1113, 0.3435, 0.137], ["H", "2i", 0.2233, 0.5557, 0.9451], ["H", "2i", 0.2694, 0.6895, 0.7122], ["H", "2i", 0.3071, 0.2098, 0.9496], ["H", "2i", 0.3782, 0.4221, 0.5714], ["H", "2i", 0.3967, 0.1262, 0.7176], ["Fe", "2i", 0.0347, 0.2352, 0.7354], ["C", "2i", 0.1082, 0.2494, 0.2253], ["C", "2i", 0.1328, 0.7153, 0.3805], ["C", "2i", 0.1717, 0.8477, 0.1597], ["C", "2i", 0.2729, 0.4875, 0.8678], ["C", "2i", 0.2961, 0.5567, 0.7448], ["C", "2i", 0.3153, 0.3019, 0.8698], ["C", "2i", 0.3532, 0.4149, 0.6698], ["C", "2i", 0.3668, 0.2612, 0.7482], ["O", "2i", 0.2427, 0.6785, 0.4549], ["O", "2i", 0.3085, 0.9056, 0.0921], ["S", "2i", 0.1058, 0.1204, 0.3531]], "relaxed_in": "r²SCAN+rVV10", "before_relaxation": {"source": "a measured one from the Crystallography Open Database", "space_group": "P-1", "cell": {"a": 6.798, "b": 7.024, "c": 10.813, "alpha": 93.17, "beta": 95.04, "gamma": 118.51}, "sites": [["N", "2i", 0.1101, 0.3427, 0.136], ["H", "2i", 0.229, 0.5504, 0.9377], ["H", "2i", 0.2692, 0.6735, 0.7145], ["H", "2i", 0.3057, 0.2213, 0.9416], ["H", "2i", 0.3733, 0.4214, 0.5805], ["H", "2i", 0.3953, 0.1459, 0.7221], ["Fe", "2i", 0.0305, 0.2275, 0.7345], ["C", "2i", 0.1084, 0.2506, 0.2224], ["C", "2i", 0.1385, 0.7285, 0.3832], ["C", "2i", 0.1781, 0.8565, 0.1606], ["C", "2i", 0.2645, 0.4815, 0.8658], ["C", "2i", 0.287, 0.5491, 0.7433], ["C", "2i", 0.3068, 0.3019, 0.8681], ["C", "2i", 0.3446, 0.4115, 0.6697], ["C", "2i", 0.3586, 0.2631, 0.7479], ["O", "2i", 0.2485, 0.6967, 0.4565], ["O", "2i", 0.3105, 0.9102, 0.0942], ["S", "2i", 0.1094, 0.1262, 0.3517]]}}, "notes_on_the_results": {"notes": ["DFT reaches this structure both by itself and after a learned potential has taken the relaxation's first steps. No distortion of lower symmetry was looked for, except any that an order of spins or orbitals brings, so the crystal may be unstable against one.", "The strongest bonds, judged by their lengths, form separate FeC₈O₂NH₅S groups, and the shortest contact between those is H–H at 2.26 Å. Between atoms other than H it is O–O at 3.18 Å.", "The formation energy is relative to N₂ molecules, H₂ molecules, ferromagnetic bcc Fe, graphite, O₂ molecules and orthorhombic S₈.", "No moments survive from a start with parallel spins.", "The band gap is indirect, from the zone-boundary point k = (0.5, −0.5, 0) to the zone-boundary point k = (0.5, 0, 0). The least direct gap lies at the zone-boundary point k = (0.5, −0.5, 0). Here k is in the reciprocal axes of the conventional cell."]}, "run_times": {"relaxation_and_ground_state": ["The learned potential PET-OMat, first guess at the structure, which DFT may not use (36 atoms): 25 s on 4 vCPUs (Intel Xeon).", "r²SCAN+rVV10 single point, 2 runs (36 atoms, spin-polarised): 12 s (18 k-points) and 12 s (24 k-points) on 16 vCPUs (Intel Xeon).", "r²SCAN+rVV10 relaxation, 5 runs (36 atoms): from 10 s (18 k-points, 8 steps) to 50 s (108 k-points, 2 steps) on 16 vCPUs, summing to 2.4 min.", "r²SCAN+rVV10 single point with band energies, 2 runs (36 atoms, 24 k-points): 13 s (bands at 54 k-points) and 43 s (bands at 103 k-points) on 16 vCPUs (Intel Xeon).", "Together these used 61 vCPU-minutes."]}}